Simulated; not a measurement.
{"formula": "La2GaSn", "space_group": "Amm2", "property": "optical response and colour of a metal", "method": {"name": "r²SCAN", "program": "dft", "known_error": "In our tests on 21 metals, its reflectance near 633 nm missed the measured one by 4 percentage points in the median, but by 19 to 28 in copper, TiN and AuAl₂, and in an earlier test by 38 in VN."}, "notes": ["The spectrum is that of independent particles, without local fields or spin–orbit coupling. The free electrons' damping isn't calculated, but taken as 0.1 eV. The transitions between bands are smeared by 0.1 eV, and their lifetimes, which would smooth peaks and dips, are left out.", "A reflectance is a flat surface's at normal incidence, and the colour is that of its mirror reflection in daylight. They and ε are means over polarisations. The film is free-standing and has that mean ε, and the sunlight is AM1.5G. The sphere is far smaller than the wavelength, and a value for a range is a mean over photon energy.", "These are the figures of the magnetic order that is given, and can change much with that order. The plasma energy and colour can be far off if the moments are false. r²SCAN misplaces the f levels of La, so the transitions from or to them are unreliable.", "The lowest plasmon is taken as the first energy at which ε₁ rises through zero with an ε₂ under 2, or under 5 if that zero is sharp. The strongest peak of energy loss can lie far higher. Over 8 eV ε₁ often grazes zero, so the plasmon can be many eV wide, and another zero could have counted. Its energy hasn't been tested against measurement.", "The remaining notes are on the crystal's structure and ground state.", "r²SCAN can give a metal moments that are too large, or that the real one lacks, and can choose the wrong order."], "caution": "The crystal's structure or ground state is in some doubt; see the notes after the results.", "structure": {"cell": {"a": 4.358, "b": 4.716, "c": 11.815}, "sites": [["La", "2a", 0, 0, 0], ["La", "2b", 0.5, 0, 0.2829], ["Ga", "2a", 0, 0, 0.7219], ["Sn", "2b", 0.5, 0, 0.5725]], "relaxed_in": "r²SCAN", "starting_structure": "a calculated one, made by putting other elements into a structure from the Materials Project or the Crystallography Open Database and relaxing it with the learned potential PET-OMat"}, "values": {"unscreened_plasma_energy_of_free_electrons_eV": 2.57, "least_unscreened_plasma_energy_over_polarisations_eV": 1.78, "polarisation_of_plasmon_and_onset": "along a", "lowest_plasmon_eV": 12.34, "interband_onset_eV": null, "reflectance_percent": {"450 nm": 49, "550 nm": 48, "633 nm": 48, "650 nm": 48}, "permittivity_at_633_nm": {"ε1": 7.5, "ε2": 18}, "interband_ε2": {"0.5 eV": 13, "0.75 eV": 12, "1 eV": 19, "1.25 eV": 19, "1.5 eV": 16, "2 eV": 18, "3 eV": 13, "5 eV": 8.5}, "colour_CIELAB": {"L*": 75, "a*": -1, "b*": -1, "C*": 1}, "sunlight_absorbed_by_an_opaque_piece_percent": 52, "daylight_through_a_10_nm_film_percent": 24, "width_of_hyperbolic_range_eV": 0.02, "absorption_of_a_small_sphere_in_water_um2_per_um3": {"400 to 700 nm": 14, "700 to 1350 nm": 4.7}, "mean_interband_ε2_from_800_to_2500_nm": 16}, "ground_state": {"method": "r²SCAN", "program": "dft", "energy_above_hull_meV_per_atom": 29, "magnetic_order": "ferromagnetic", "kind_of_order_is_decided_in_this_method": false}, "notes_on_the_results": {"notes": ["The free electrons' plasma energy is 2.57 eV (3.6 along a, 1.8 along b and 2.0 along c). The plasmon is given for light polarised along a, where the crystal conducts best. That polarisation's ε₁ first rises through zero at 0.70 eV, but with an ε₂ of 12 that is too damped to count as a plasmon. The lowest zero that is sharp, or has little loss, is the plasmon at 12.34 eV.", "Up to 8 eV, the mean ε₂ of the transitions between bands has a local peak of 20 at 1.1 eV. For light polarised along a, the ε₂ of the transitions between bands is already over 1 at 0.3 eV, the lowest energy that is looked at, so no onset is given. A clear window, in which it stays under 1 just above the plasmon, is looked for only where the plasmon lies under 5 eV.", "At 633 nm, depending on the polarisation, it reflects 49% along a, 45% along b and 49% along c, a contrast of 4 points.", "The absorption of a small sphere of it in water has no strong, clear peak between 0.5 and 5 eV, but rises to 57 μm² per μm³ by 5 eV. The sphere's plasmon needs ε₁ near −3.5 and a small ε₂.", "From 2.59 eV to 3.70 eV, ε₁ is negative for one polarisation and positive for another, and that is the widest of several such stretches. But to count as hyperbolic it has to be larger in size than ε₂ in both, and no such range is 0.05 eV wide. Within that stretch it comes nearest at 3.28 eV, where ε is −2.1 + 11i along a, 1.6 + 11i along b and −1.6 + 9.8i along c.", "The remaining notes are on the crystal's structure and ground state.", "The magnetic order is undecided, since the lowest states are too close to rank with confidence."]}, "run_times": {"this_property": ["r²SCAN single point with independent-particle optics (4 atoms, 1,760 k-points, 880-point k-mesh for the optics, 84 bands, k·p interpolation between the k-points, spin-polarised): 67 s on 16 vCPUs (AMD EPYC)."]}}